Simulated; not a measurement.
{"formula": "Hf2N2S", "space_group": "P-3m1", "property": "doping limits", "method": {"name": "r²SCAN supercells of the charged native defects, at one k-point, corrected for their size, and set against HSE06's band edges", "program": "VASP 6.6.1, with our DFT code for the band edges and the permittivity, and pydefect 0.10.1 for the correction", "known_error": "Where two crystals' limits differed by 0.75 eV or more, the one with the lower value had reached the higher measured carrier density in 26 of 26 p-type pairs, mostly against three oxides, and 36 of 47 n-type ones, and in wide gaps the limits can be too hopeful by 0.7 eV or more."}, "notes": ["The limits are from vacancies of Hf, N and S; interstitial Hf, N and S; the antisites N on Hf, S on N, S on Hf, Hf on N, Hf on S and N on S. Net charges are in brackets, with any spin. With its electrons paired, each is taken at its usual charges, or, if it has none, at growing charges of both signs, up to one that is too great for it, and beyond 4 only as far as its ions' full charges lead. Unpaired electrons are tried where one of those states has a level for them. A listed state needn't be the defect's stable one anywhere in the gap, and at a high charge may include carriers that the host traps beside it. The supercell has 60 atoms, and its images lie 9.6 Å apart. There, at one mean-value k-point, away from Γ, VASP relaxed 120 defect structures with PBEsol, and then, with r²SCAN, each defect's best at each charge that it held. A relaxation stops, often at its first step in the second functional, once it is predicted to gain under 4 meV more in the first or 8 meV in the second, and that gain is counted. One that runs out of steps may have up to 50 meV left. The size correction (after Kumagai and Oba) uses a static permittivity of 21 to 25 by axis.", "A limit is the Fermi level at which the first of these native defects costs nothing, and says nothing of whether a dopant dissolves or is shallow.", "The remaining notes are on the crystal's structure and ground state.", "A real form can lie above another if it is made at high pressure or temperature. DFT can also misrank two forms, as r²SCAN puts rutile above anatase, and hcp Co above bcc.", "The gap in r²SCAN is typically 20 to 30% too narrow, by our tests."], "caution": "The crystal's structure or ground state is in some doubt; see the notes after the results.", "values": {"host_band_gap_eV": 1.76, "p_type_limit_above_valence_band_eV": 0.01, "n_type_limit_below_conduction_band_eV": -1.06, "growth_for_these_limits": "the best for each doping"}, "structure": {"cell": {"a": 3.579, "c": 6.418}, "sites": [["Hf", "2d", "1/3", "2/3", 0.2966], ["N", "2d", "1/3", "2/3", 0.6342], ["S", "1a", 0, 0, 0]], "relaxed_in": "r²SCAN", "starting_structure": "a calculated one from the Materials Project"}, "ground_state": {"method": "r²SCAN", "program": "our DFT code", "energy_above_hull_meV_per_atom": 15, "magnetic_order": "none"}, "notes_on_the_results": {"notes": ["Aligned by the mean electrostatic potential, HSE06's valence-band top lies 0.36 eV below r²SCAN's, and its conduction-band bottom 0.21 eV above r²SCAN's, whose gap is 1.20 eV with the supercell's settings. These values leave out spin–orbit coupling, which hardly changes the ground state's gap. The chemical potentials are bounded by the crystal's competing phases, calculated in our DFT code with r²SCAN at 0 K, and by N₂ at 1000 K and 1 bar, with free energies from CODATA and the NIST-JANAF tables. Any lower form of its own formula is ignored.", "p-type limit: 0.01 eV, counted from the valence-band top into the gap. With the Fermi level there, the N vacancy (3+) costs nothing. By HSE06's edges that is too near the edge to tell whether p-type doping is hindered. This is in the growth that favours p-type doping most, with chemical potentials, counted from the elements at 0 K, of −3.43 eV for Hf, −1.03 eV for N and −0.99 eV for S, in equilibrium with N₂ gas at 1000 K and 1 bar and solid HfS₂ from the Materials Project.", "In that growth, with the Fermi level at the valence-band top, the formation energies, in the order in which the donors would pin it, are −0.03 eV for the N vacancy (3+), 0.32 eV for the N vacancy (2+, spin 1/2), 0.44 eV for the S vacancy (2+), 0.89 eV for the N vacancy (+), 6.74 eV for Hf on N (7+), 6.15 eV for Hf on S (6+), 6.78 eV for Hf on N (6+, spin 1/2), 5.91 eV for Hf on S (5+, spin 1/2), 4.88 eV for interstitial Hf (4+), 1.22 eV for S on N (+), 6.92 eV for Hf on N (5+, spin 1), 6.19 eV for Hf on S (4+, spin 1), 1.64 eV for the S vacancy (+, spin 1/2), 4.97 eV for interstitial N (3+), 7.06 eV for Hf on N (4+, spin 3/2), 5.41 eV for interstitial Hf (3+, spin 1/2), 4.42 eV for S on Hf (2+), 6.74 eV for Hf on S (3+, spin 1/2), 4.71 eV for interstitial N (2+, spin 1/2), 7.72 eV for Hf on N (3+, spin 1), 7.87 eV for Hf on S (2+), 4.17 eV for interstitial N (+), 8.80 eV for Hf on N (2+, spin 1/2), 5.60 eV for S on Hf (+, spin 1/2), 9.23 eV for Hf on S (+, spin 1/2), 9.47 eV for N on Hf (+) and 10.10 eV for Hf on N (+). Where a defect costs more at a greater charge, by these energies it never takes that charge with the Fermi level in the gap. Around the N vacancy (3+), its 4 nearest Hf (at first 2.11 to 2.17 Å away) move about 0.25 Å outwards.", "n-type limit: −1.06 eV, counted from the conduction-band bottom into the gap, and so inside the band. Only with the Fermi level there would the N vacancy (3−) and the Hf vacancy (4−) cost nothing. This is in the growth that favours n-type doping most, with chemical potentials, counted from the elements at 0 K, of −1.28 eV for Hf, −2.55 eV for N and −2.23 eV for S, in equilibrium with solid HfN from OQMD. The limit depends on how stable solid HfN really is, for which only a predicted structure was used.", "In that growth, with the Fermi level at the conduction-band bottom, the formation energies, in the order in which the acceptors would pin it, are 3.18 eV for the N vacancy (3−), 4.23 eV for the Hf vacancy (4−), 2.57 eV for the N vacancy (2−, spin 1/2), 4.26 eV for interstitial N (3−), 5.17 eV for the Hf vacancy (3−, spin 1/2), 9.74 eV for N on Hf (5−), 2.04 eV for the N vacancy (−), 8.72 eV for S on Hf (4−), 9.68 eV for N on Hf (4−, spin 1/2), 5.26 eV for interstitial N (2−, spin 1/2), 10.86 eV for Hf on S (4−), 8.49 eV for S on Hf (3−, spin 1/2), 2.93 eV for N on S (−), 9.29 eV for Hf on N (3−), 9.51 eV for Hf on S (3−, spin 1/2), 9.81 eV for N on Hf (3−), 7.19 eV for interstitial S (2−), 7.54 eV for S on Hf (2−), 8.66 eV for Hf on N (2−, spin 1/2), 8.87 eV for Hf on S (2−, spin 1), 4.47 eV for interstitial N (−), 10.02 eV for N on Hf (2−, spin 1/2), 7.93 eV for Hf on S (−, spin 1/2), 8.22 eV for interstitial S (−, spin 1/2), 8.43 eV for S on Hf (−, spin 1/2), 8.51 eV for Hf on N (−, spin 1) and 10.71 eV for N on Hf (−). Where a defect costs more at a greater charge, by these energies it never takes that charge with the Fermi level in the gap. Around the N vacancy (3−), its 4 nearest Hf (at first 2.11 to 2.17 Å away) move about 0.05 Å inwards.", "N on Hf (3+), N on Hf (2+), S on Hf (4+) and S on Hf (3+) are left out, since each doesn't hold that charge here, and takes electrons from the valence band or from distant atoms. The S vacancy (2−), the S vacancy (−), N on Hf (7−), N on Hf (6−), S on Hf (6−) and S on Hf (5−) are left out, since each doesn't hold that charge here, and gives electrons to the conduction band or to distant atoms. Whether a defect holds a charge was tested only in PBEsol or r²SCAN, so a state that is left out might be held with the Fermi level between r²SCAN's band edge and HSE06's. Both limits lie beyond r²SCAN's own band edges, so such a state could pin the Fermi level sooner. A hole or an electron in a wide orbital that is made of a band's own states is taken to move with that band's edge from r²SCAN to HSE06. The formation energies above include that change, which is 0.73 eV for N on Hf (+), 0.41 eV for the N vacancy (3−), 0.41 eV for the N vacancy (−), 0.41 eV for the N vacancy (2−, spin 1/2), 0.41 eV for Hf on S (2−, spin 1), 0.82 eV for Hf on S (4−) and 0.41 eV for Hf on S (3−, spin 1/2). Far inside a band, a charge state that wasn't calculated can form first. So may one that the defect doesn't hold at the band's edge. Such a limit can therefore be too hopeful, by up to about 1 eV.", "The remaining notes are on the crystal's structure and ground state.", "The crystal lies 15 meV per atom above another structure of this formula, one built by analogy with a form of Zr₂N₂S, in space group P6_3/mmc."]}, "run_times": {"this_property": ["Our DFT code, r²SCAN single point (5 atoms, 196 k-points): 5 s on 4 vCPUs (AMD EPYC).", "Our DFT code, HSE06 single point (5 atoms, 243 k-points): 13 s on 16 vCPUs (AMD EPYC).", "Our DFT code, r²SCAN single point with band energies (5 atoms, 320 k-points, bands at 4 k-points): 5 s on 4 vCPUs (AMD EPYC).", "Our DFT code, r²SCAN DFPT Γ-point phonons, permittivity and Born charges with their ground state (5 atoms, 243 k-points, further k-points of its own for the field's response): 32 s on 4 vCPUs (AMD EPYC).", "pydefect, finite-size charge corrections, 185 runs: 2 to 4 s each on 4 vCPUs, summing to 7.8 min.", "Its runs, timed or not, include those on the perfect crystal, and any on an element, but not those behind its hull of competing phases."]}}